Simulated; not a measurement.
{"material": "amorphous Al₇₆Hf₁₅Si₉ oxide", "nominal_atomic_percent": {"Al": 29.01, "Hf": 5.73, "O": 61.83, "Si": 3.44}, "how_its_cells_were_made": "The learned potential PET-MAD-S 1.6 cooled 6 melts of about 99 atoms (starting temperature 3000 to 3500 K) at 67 to 78 K/ps, with its pressure corrected to DFT's, to 45% of their starting temperature, and then to 300 K in a few ps. VASP, in r²SCAN+rVV10 without spin, then relaxed each glass's atoms and volume at 0 K. Springs kept the hot anions from pairing. So fast a quench leaves more disorder than a real glass has, and the composition may really crystallise or unmix.", "cell": "Number 1 of 6. One cell's values scatter about the glass's.", "atoms_in_the_cell": {"Al": 30, "Hf": 6, "O": 63, "Si": 3}, "structure": {"method": "A learned potential's quench, last relaxed in r²SCAN+rVV10 by our DFT code.", "cubic_cell_side_angstrom": 10.494, "positions_angstrom": {"Al": [[7.83, 8.57, 1.19], [5.29, 9.15, 7.24], [4.31, 1.53, 1.82], [5.85, 6.93, 2.46], [0.22, 8.76, 7.92], [1.81, 2.87, 5.61], [9.08, 4.75, 1.71], [2.51, 6.59, 2.15], [5.94, 4.08, 2.6], [3.62, 6.73, 7.02], [0.43, 5.12, 4.23], [7.28, 1.19, 4.98], [5.04, 7.95, 9.62], [1.5, 10.35, 5.88], [1.47, 7.46, 5.12], [9.24, 7.4, 3.22], [8.06, 4.99, 9.16], [9.29, 0.16, 6.36], [2.04, 9.22, 0.19], [3.99, 0.24, 9.44], [7.81, 5.21, 4.33], [5.27, 9.77, 1.16], [7.18, 8.41, 4.98], [9.09, 3.46, 6.34], [1.14, 1.39, 8.72], [2.75, 3.73, 2.88], [7.92, 8.22, 8.55], [4.48, 1.2, 6.42], [6.62, 6.14, 6.84], [3.48, 3.91, 7.96]], "Hf": [[1.86, 3.66, 0.1], [0.63, 5.11, 7.68], [10.46, 7.0, 10.3], [0.43, 9.91, 3.09], [5.06, 3.94, 5.51], [4.05, 8.92, 4.08]], "O": [[4.86, 0.85, 0.28], [7.04, 10.33, 1.4], [10.28, 1.06, 2.19], [7.74, 4.23, 2.72], [7.83, 1.42, 3.39], [9.37, 8.84, 2.12], [10.36, 6.95, 8.28], [7.14, 4.61, 5.98], [4.37, 3.58, 3.54], [0.1, 8.12, 4.15], [4.94, 6.27, 9.57], [3.08, 3.99, 5.99], [6.03, 8.36, 3.68], [9.14, 4.27, 7.96], [5.94, 2.35, 1.94], [1.85, 9.86, 1.76], [2.63, 1.3, 6.01], [4.97, 5.57, 6.83], [8.44, 1.8, 6.24], [0.7, 5.97, 5.86], [6.36, 7.86, 6.42], [3.31, 7.46, 5.44], [0.38, 0.38, 7.49], [6.58, 4.21, 9.62], [4.03, 7.39, 2.56], [2.54, 4.92, 1.6], [4.73, 0.27, 7.91], [9.97, 5.83, 2.77], [7.79, 10.02, 5.37], [3.89, 9.12, 10.39], [5.99, 5.47, 3.87], [4.82, 9.96, 5.67], [9.34, 4.39, 4.83], [7.59, 6.46, 8.25], [1.66, 7.42, 0.86], [8.64, 8.17, 10.15], [8.34, 2.08, 0.81], [4.09, 8.09, 7.99], [7.69, 7.04, 2.19], [1.42, 3.55, 4.01], [10.43, 3.59, 1.44], [10.49, 0.29, 5.02], [2.29, 0.37, 9.53], [1.81, 6.25, 3.71], [2.82, 2.42, 1.66], [6.32, 8.93, 8.78], [2.62, 5.56, 7.89], [5.43, 5.19, 1.34], [1.3, 8.68, 6.56], [5.71, 1.94, 5.25], [0.3, 2.02, 10.14], [0.41, 3.27, 6.56], [9.01, 9.19, 7.52], [5.97, 8.16, 0.84], [8.92, 5.49, 0.12], [8.22, 6.98, 4.7], [0.71, 8.85, 9.59], [4.72, 2.82, 7.29], [3.91, 3.96, 9.82], [0.88, 5.17, 9.82], [2.01, 2.98, 8.56], [4.5, 10.45, 2.64], [2.21, 9.67, 4.35]], "Si": [[5.24, 4.87, 10.23], [7.32, 1.4, 1.89], [9.96, 2.08, 1.05]]}}, "density": {"method": "The volume that VASP's r²SCAN+rVV10 gave after the learned potential's quench.", "known_error": "It was 4% from the measured density (root mean square) in 45 oxide glasses and dense films.", "g_per_cm3": 4.27}, "thermal_conductivity": {"method": "Calculated by the harmonic theory of Allen and Feldman, in r²SCAN+rVV10 without spin, by our plane-wave PAW DFT code. That relaxed the cell's atoms again at its volume, to 0.003 eV/Å, and found its force constants by perturbation theory, at 500 eV and Γ. They were interpolated to 4×4×4 wavevectors, with the long-ranged forces of the Born charges. A mode's diffusivity sums its couplings to the others by the heat flux, and we gave that sum's delta function a Gaussian's standard deviation of 1.5 meV, which is four spacings of the lower half of the modes. The modes have Bose–Einstein statistics, and the structure is frozen at every temperature. Anharmonicity, the long free paths of sound waves, any electrons' heat and a film's interfaces are left out.", "known_error": "It usually reads low, and it failed its check on films. For about 55 bulk oxide glasses at room temperature, it gave a median 0.8 of the measured value, and 0.65 to 1.1 for eight in ten. About a quarter of those were measured as diffusivities, which we multiplied by our own heat capacities. For 19 oxide and nitride films the median was 0.8 too, but that range was 0.5 to 1.6, and it predicted the changes between one laboratory's films no better than assuming none. In–Zn and In–Ga–Zn oxides read 0.45 to 0.75, and no oxide of Hf or Zr could be checked. Other temperatures are nearly unchecked, and the cold values can be much lower still, as Si₃N₄'s was at 100 K.", "at_300_k_w_per_m_k": 1.11, "along_x_y_and_z_at_300_k_w_per_m_k": [1.16, 1.05, 1.13], "by_temperature_w_per_m_k": {"100 K": 0.419, "150 K": 0.662, "200 K": 0.857, "250 K": 1.0, "300 K": 1.11, "400 K": 1.26, "500 K": 1.34, "600 K": 1.39}}, "dielectric_response": {"method": "Perturbation theory in r²SCAN+rVV10 by our DFT code, on a shifted 2×2×2 mesh, with the ions' part from the harmonic modes at Γ. One soft mode can dominate that part in a cell.", "known_error": "These weren't themselves checked against measurements. In 356 oxide cells both constants were a median 2% above those of a method in VASP, whose static constant erred by about 25% against measured oxides. That one was 1.6 to 1.8 times too high for five of nine films with much La or Zr, and only 0.4 to 0.6 of the four highest measured constants, those of Nb₂O₅, SrTa₂O₆, LaLuO₃ and a bismuth borate.", "electronic_dielectric_constant": 2.99, "static_dielectric_constant": 9.35, "mean_born_charges_e": {"Al": 2.8, "Hf": 4.55, "O": -1.93, "Si": 3.32}}, "run_times": ["r²SCAN+rVV10 relaxation, perturbation theory with a field and Allen–Feldman sums in our DFT code (102 atoms): 520 s on 16 vCPUs (AMD EPYC)."]}